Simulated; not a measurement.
{"formula": "RbLiGa2Cl8", "space_group": "R-3", "property": "refractive index and optical absorption", "method": {"name": "r²SCAN+rVV10 by independent particles, moved to HSE06's gap, without excitons, local fields, phonons or spin–orbit coupling", "program": "dft", "known_error": "In our tests on 54 crystals with direct gaps over 1.2 eV, it missed the refractive index measured below the gap by 3% on average, while Abbe numbers were about a quarter too high, and absorption near the edge was often only half the measured."}, "notes": ["The onsets rest on HSE06's gap, which is too narrow in such halides, and leave out excitons, which lower a real edge and so take back part of that error. In our tests on five, that gap lay from 1.5 eV under the measured edge of absorption to 0.3 above it.", "The remaining notes are on the crystal's structure and ground state.", "The gap of a halide in r²SCAN+rVV10 is typically 25 to 35% too narrow, by our tests."], "values": {"refractive_index_at_long_wavelengths": 1.71, "electronic_permittivity": 2.94, "refractive_index_at_589_nm": 1.74, "refractive_index_at_589_nm_by_polarisation": {"across c": 1.74, "along c": 1.73}, "birefringence_at_long_wavelengths": 0.014, "birefringence_at_589_nm": 0.016, "abbe_number": 45, "onset_of_direct_absorption_at_1_per_μm_eV": 6.1, "onset_above_band_gap_eV": 0.01, "onset_of_direct_absorption_at_10_per_μm_eV": 6.46, "direct_absorption_at_589_nm_per_μm": 0, "efficiency_of_an_ideal_solar_cell_0.5_μm_thick_by_direct_absorption_percent": 0.0}, "structure": {"cell": {"a": 6.238, "c": 26.666}, "sites": [["Rb", "3a", 0, 0, 0], ["Li", "3b", 0, 0, 0.5], ["Ga", "6c", 0, 0, 0.2471], ["Cl", "6c", 0, 0, 0.329], ["Cl", "18f", 0.0004, 0.3294, 0.8898]], "relaxed_in": "r²SCAN+rVV10", "starting_structure": "a calculated one from the Alexandria database"}, "ground_state": {"method": "r²SCAN+rVV10", "program": "dft", "energy_above_hull_meV_per_atom": 0, "magnetic_order": "none"}, "notes_on_the_results": {"notes": ["Every transition is moved up by 0.89 eV, which makes the least direct gap 6.09 eV, as in HSE06. That is also its band gap.", "The transition across r²SCAN+rVV10's least direct gap, at Γ, is allowed: its Kane energy 2|p|²/m is 3.94 eV, as a mean over polarisations (5.9 across c and 0.00 along c). That is summed over the 2 transitions within about 0.03 eV of the lowest. Another strong transition lies only 0.06 eV higher, and isn't counted.", "The polarisations' onsets lie close together: their spread, from where one reaches 1 per μm to where all do, is 0.06 eV.", "Up to 13 eV, the mean ε₂, smoothed by 0.1 eV, has peaks of 2.0 at 7.5 eV, 5.6 at 9.5 eV, 4.2 at 10.4 eV and 4.2 at 11.7 eV."]}, "run_times": {"this_property": ["HSE06 single point with band energies (12 atoms, 25 k-points, bands at 5 k-points): 12 s on 16 vCPUs (AMD EPYC).", "r²SCAN+rVV10 single point with independent-particle optics (12 atoms, 81 k-points, 102 bands, k·p interpolation between the k-points): 24 s on 4 vCPUs (AMD EPYC).", "r²SCAN+rVV10 single point with independent-particle optics (12 atoms, 81 k-points, 1 k-point for the optics, 32 empty bands): 18 s on 4 vCPUs (AMD EPYC).", "Together these used 6.0 vCPU-minutes."]}}